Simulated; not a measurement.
{"formula": "MnSe5", "space_group": "P2/m", "property": "magnetocrystalline anisotropy and orbital moments", "method": {"name": "r²SCAN with spin–orbit coupling, in the projected form, by second variation", "program": "dft", "known_error": "On insulators with first-row d³ or high-spin d⁵ ions in our tests, it missed the measured anisotropy by up to 0.35 meV per magnetic atom. On eight of those in the DFT code, second variation missed by up to 0.13 meV, which was half of that crystal's measured value, and gave the wrong sign for one with a tiny anisotropy. r²SCAN has no unique form for spins that can tilt. On 60 random magnets with small cells, in the DFT code but with older PAW data and coarser k-meshes, the spin–orbit part in its multicollinear form, which we trust less, differed from the projected form's by a median of 21%, and had the other sign for 6. In the projected form, second variation came within 10% of self-consistent runs for 56 of the 58 of those that had both."}, "notes": ["The anisotropy is for 0 K, and includes the dipolar energy. We haven't tested the orbital moments against measurements.", "An element's sites are numbered as they come in the structure.", "The remaining notes are on the crystal's structure and ground state.", "Without a U, the gap in r²SCAN+rVV10 of a compound with moments on an open d shell can be several times too narrow.", "r²SCAN+rVV10 can choose the wrong magnetic order, or give one to a crystal that really has none."], "caution": "Some of these results are doubtful; see the notes after them.", "values": {"anisotropy_constant_MJ_per_m3": 0.11, "anisotropy_energy_meV_per_magnetic_atom": 0.093, "easy_axis": "[1 0 0.87]", "hard_axis": "[3 0 −4]", "direction_is_clear_of_the_known_error": false, "orbital_moments_μB": {"spins along [1 0 0.87]": {"Mn": 0.027, "Se2": 0.001, "Se3": 0.01}, "spins along b": {"Mn": 0.032, "Se2": 0.005, "Se3": 0.007}}}, "structure": {"cell": {"a": 6.347, "b": 3.623, "c": 5.902, "beta": 91}, "sites": [["Mn", "1a", 0, 0, 0], ["Se", "1e", 0.5, 0.5, 0], ["Se", "2m", 0.3161, 0, 0.252], ["Se", "2n", 0.1472, 0.5, 0.7596]], "relaxed_in": "r²SCAN+rVV10", "starting_structure": "a calculated one from the Alexandria database"}, "ground_state": {"method": "r²SCAN+rVV10", "program": "dft", "energy_above_hull_meV_per_atom": 102, "magnetic_order": "antiferromagnetic"}, "notes_on_the_results": {"notes": ["In the calculated order, spins are parallel out to 5.90 Å, and opposed in all of the Mn–Mn pairs at 6.35 Å and in none at 6.92 Å. The real crystal's pattern can be another.", "Spin–orbit coupling is added to the collinear state by second variation. In r²SCAN the spin moments within atomic spheres are Mn ±3.12, Se2 ±0.08, Se3 ±0.12 μB. Without spin–orbit coupling, and on a rough k-mesh, the gap is about 0.4 eV.", "The easiest direction comes out as [1 0 0.87]. Spins along b cost 0.093 meV per magnetic atom more, and along [3 0 −4], the hardest, 0.103. The barrier between the first two is K = 0.110 MJ/m³, to within about 0.004 from the k-points and their smearing. In our tests on insulators semilocal functionals have missed by as much as this K, so which direction is easiest is in some doubt.", "In meV per magnetic atom, the energy along b less that along [1 0 0.87] is made of +0.130 from spin–orbit coupling in second variation and −0.037 from the dipolar fields between the atoms (without a sample's shape). Half the change in each element's spin–orbit energy is Mn +0.149, Se −0.013. That splits what two elements cause together equally between them, and would add up to the first part if second order were exact.", "Orbital moments are means over a site's atoms, projected on orthogonalised (Löwdin) atomic orbitals, in second variation, and positive where parallel to the atom's spin.", "The dipolar part is summed over the spin density of the run without spin–orbit coupling. It leaves out each atom's field on itself, taking an atom to be all the points that lie nearest to it.", "In its projected form, r²SCAN sees the spin density only along the direction that is being tested, so a tilt of the spins away from that direction has no exchange field.", "The finest k-mesh has 560 points, with a smearing of 0.05 eV. The directions are compared by their free energies at that smearing. The PAW data and the cutoff, of 528 eV, are the defaults of the DFT code."]}, "run_times": {"this_property": ["r²SCAN single point (12 atoms, 70 k-points, spin-polarised): 20 s on 4 vCPUs (Intel Xeon).", "NumPy and SciPy, dipolar sum over the spin density: 5 s on 4 vCPUs (Intel Xeon).", "r²SCAN single point with force-theorem magnetic anisotropy, continued from the converged state, 2 runs (12 atoms, 70 k-points, spin-polarised): 70 s and 4.0 min (560-point k-mesh for the non-self-consistent bands) on 4 vCPUs (Intel Xeon).", "Together these used 22 vCPU-minutes."]}}